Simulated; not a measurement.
{"formula": "Cs2K2HgSb2", "space_group": "R-3m", "property": "refractive index and optical absorption", "method": {"name": "r²SCAN+rVV10 by independent particles, moved to HSE06's gap, without excitons, local fields, phonons or spin–orbit coupling", "program": "dft", "known_error": "In our tests on 54 crystals with direct gaps over 1.2 eV, it missed the refractive index measured below the gap by 3% on average, while Abbe numbers were about a quarter too high, and absorption near the edge was often only half the measured."}, "notes": ["If p, d or f levels of Hg and Sb form a band edge, spin–orbit coupling mixes them, which can brighten a weak or forbidden transition, though not one that parity forbids.", "The onsets share the error of HSE06's gap. In our tests on 150 semiconductors to which it gave 1 to 4 eV, HSE06 missed the measured gap by 0.3 eV on average, and was up to about 1 eV too narrow in ionic ones.", "The remaining notes are on the crystal's structure and ground state.", "Without spin–orbit coupling, a narrow gap in r²SCAN+rVV10 of a compound of Sb, Te, Hg or Tl can be too wide as well as too narrow."], "caution": "Some of these results are doubtful; see the notes after them.", "structure": {"cell": {"a": 6.09, "c": 31.932}, "sites": [["Cs", "6c", 0, 0, 0.2038], ["K", "6c", 0, 0, 0.3801], ["Hg", "3a", 0, 0, 0], ["Sb", "6c", 0, 0, 0.0829]], "relaxed_in": "r²SCAN+rVV10", "starting_structure": "a calculated one from the Open Quantum Materials Database"}, "values": {"refractive_index_at_long_wavelengths": 2.42, "electronic_permittivity": 5.87, "refractive_index_at_589_nm": 3.34, "refractive_index_at_589_nm_by_polarisation": {"across c": 2.54, "along c": 4.53}, "birefringence_at_long_wavelengths": 0.755, "birefringence_at_589_nm": 1.983, "abbe_number": null, "onset_of_direct_absorption_at_1_per_μm_eV": 1.9, "onset_above_band_gap_eV": 0.52, "onset_of_direct_absorption_at_10_per_μm_eV": 2.19, "direct_absorption_at_589_nm_per_μm": 2.0, "efficiency_of_an_ideal_solar_cell_0.5_μm_thick_by_direct_absorption_percent": 18.1}, "ground_state": {"method": "r²SCAN+rVV10", "program": "dft", "energy_above_hull_meV_per_atom": 17, "magnetic_order": "none"}, "notes_on_the_results": {"notes": ["Every transition is moved up by 0.33 eV, which makes the least direct gap 1.50 eV, as in HSE06. The band gap in HSE06 is 1.38 eV, and without phonons nothing is absorbed between the two.", "The transition across r²SCAN+rVV10's least direct gap, at Γ, is forbidden or nearly so: its Kane energy 2|p|²/m is under 0.01 eV. The first transition at that point whose mean Kane energy is 1 eV or more lies 0.68 eV higher.", "Direct absorption that is under 1 per μm, but can still matter in a thick piece, begins at the least direct gap of 1.50 eV.", "The polarisations' onsets lie close together: their spread, from where one reaches 1 per μm to where all do, is 0.03 eV.", "Up to 8 eV, the mean ε₂, smoothed by 0.1 eV, has peaks of 7.3 at 2.5 eV, 14 at 3.8 eV and 3.5 at 5.7 eV.", "Light of 589 nm lies above the direct gap, so the index there is the real part of a complex one, which we haven't tested and which can change fast with the wavelength. The mean index doesn't rise from 656 nm to 486, where it is 2.98 and 2.89, so it has no Abbe number.", "Sunlight (AM1.5G) offers 33.6 mA/cm² above the band gap of 1.38 eV, of which a film 500 nm thick on a mirror, with no reflection at its front, absorbs 18.4 by direct transitions. With only the radiative loss of a perfect absorber with that gap, a film's efficiency would be 18.1%.", "Spin–orbit coupling, which is left out, narrows the least direct gap by 0.19 eV, and may move the onsets by as much. The absorption at 589 nm could then be much stronger."]}, "run_times": {"this_property": ["HSE06 single point with band energies (7 atoms, 49 k-points, bands at 5 k-points): 15 s on 16 vCPUs (AMD EPYC).", "r²SCAN+rVV10 single point with independent-particle optics (7 atoms, 50 k-points, 99 bands, k·p interpolation between the k-points): 59 s on 4 vCPUs (Intel Xeon).", "r²SCAN+rVV10 single point with independent-particle optics (7 atoms, 50 k-points, 1 k-point for the optics, 15 empty bands): 38 s on 4 vCPUs (Intel Xeon).", "Together these used 10 vCPU-minutes."]}}